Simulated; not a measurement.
{"formula": "Sc3IrIn2", "space_group": "Cmmm", "property": "optical response and colour of a metal", "method": {"name": "r²SCAN", "program": "dft", "known_error": "In our tests on 21 metals, its reflectance near 633 nm missed the measured one by 4 percentage points in the median, but by 19 to 28 in copper, TiN and AuAl₂, and in an earlier test by 38 in VN."}, "notes": ["The spectrum is that of independent particles, without local fields or spin–orbit coupling. The free electrons' damping isn't calculated, but taken as 0.1 eV. The transitions between bands are smeared by 0.1 eV, and their lifetimes, which would smooth peaks and dips, are left out.", "A reflectance is a flat surface's at normal incidence, and the colour is that of its mirror reflection in daylight. They and ε are means over polarisations. The film is free-standing and has that mean ε, and the sunlight is AM1.5G. The sphere is far smaller than the wavelength, and a value for a range is a mean over photon energy. The dip is the lowest clear local minimum from 390 to 750 nm, and its place is only rough.", "The lowest plasmon is taken as the first energy at which ε₁ rises through zero with an ε₂ under 2, or under 5 if that zero is sharp. The strongest peak of energy loss can lie far higher. Over 8 eV ε₁ often grazes zero, so the plasmon can be many eV wide, and another zero could have counted. Its energy hasn't been tested against measurement."], "structure": {"cell": {"a": 4.805, "b": 14.649, "c": 6.943}, "sites": [["Sc", "4k", 0, 0, 0.2384], ["Sc", "8n", 0, 0.3239, 0.2177], ["Ir", "4i", 0, 0.1478, 0], ["In", "2b", 0.5, 0, 0], ["In", "2c", 0.5, 0, 0.5], ["In", "4j", 0, 0.1645, 0.5]], "relaxed_in": "r²SCAN", "starting_structure": "a calculated one from the Alexandria database"}, "values": {"unscreened_plasma_energy_of_free_electrons_eV": 2.83, "least_unscreened_plasma_energy_over_polarisations_eV": 2.12, "polarisation_of_plasmon_and_onset": "along a", "lowest_plasmon_eV": 13.05, "interband_onset_eV": null, "reflectance_percent": {"450 nm": 47, "550 nm": 48, "633 nm": 50, "650 nm": 50}, "permittivity_at_633_nm": {"ε1": 2.4, "ε2": 18}, "dip_in_reflectance": {"wavelength_nm": 440, "reflectance_percent": 47}, "interband_ε2": {"0.5 eV": 62, "0.75 eV": 47, "1 eV": 33, "1.25 eV": 25, "1.5 eV": 23, "2 eV": 17, "3 eV": 17, "5 eV": 10}, "colour_CIELAB": {"L*": 75, "a*": 1, "b*": 1, "C*": 1}, "sunlight_absorbed_by_an_opaque_piece_percent": 45, "daylight_through_a_10_nm_film_percent": 26, "width_of_hyperbolic_range_eV": 0.0, "absorption_of_a_small_sphere_in_water_um2_per_um3": {"400 to 700 nm": 14, "700 to 1350 nm": 5.8}, "mean_interband_ε2_from_800_to_2500_nm": 36}, "ground_state": {"method": "r²SCAN", "program": "dft", "energy_above_hull_meV_per_atom": 52, "magnetic_order": "none"}, "notes_on_the_results": {"notes": ["The free electrons' plasma energy is 2.83 eV (3.3 along a, 2.9 along b and 2.1 along c). The plasmon is given for light polarised along a, where the crystal conducts best. That polarisation's ε₁ first rises through zero at 1.46 eV, but with an ε₂ of 20 that is too damped to count as a plasmon. The lowest zero that is sharp, or has little loss, is the plasmon at 13.05 eV.", "For light polarised along a, the ε₂ of the transitions between bands is already over 1 at 0.3 eV, the lowest energy that is looked at, so no onset is given. A clear window, in which it stays under 1 just above the plasmon, is looked for only where the plasmon lies under 5 eV.", "At 633 nm, depending on the polarisation, it reflects 47% along a, 51% along b and 51% along c, a contrast of 4 points.", "The absorption of a small sphere of it in water has no strong, clear peak between 0.5 and 5 eV, but rises to 54 μm² per μm³ by 5 eV. The sphere's plasmon needs ε₁ near −3.5 and a small ε₂.", "From 0.90 eV to 1.49 eV, ε₁ is negative for one polarisation and positive for another, and that is the widest of several such stretches. But to count as hyperbolic it has to be larger in size than ε₂ in both, and no such range is 0.05 eV wide. Within that stretch it comes nearest at 1.26 eV, where ε is −3.4 + 20i along a, 4.5 + 27i along b and −0.74 + 29i along c."]}, "run_times": {"this_property": ["r²SCAN single point with independent-particle optics (12 atoms, 270 k-points, 135-point k-mesh for the optics, 187 bands, k·p interpolation between the k-points): 1.9 min on 4 vCPUs (AMD EPYC)."]}}